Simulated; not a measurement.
{"formula": "K2SnI4", "space_group": "Cmmm", "property": "Bader charges", "method": {"name": "r²SCAN+rVV10, with Bader's analysis of the density", "program": "our DFT code", "known_error": "In our tests on over 100 crystals, our DFT code's and VASP's mean charges of an element differed by 0.01 e in the median, and by about 0.3 e at most, in perchlorates, where our DFT code's match a calculation with all the electrons."}, "notes": ["Sites are numbered by element in the order of the structure's list, and are given only where an element's atoms differ by 0.05 e or more.", "A Bader charge is not an oxidation state: in a salt it's usually smaller, and in an alloy it also counts how the atoms share the space.", "Our own script averages the atoms' charges, and gives any maximum of the density on a bond between two like atoms of a non-metal or metalloid to those atoms.", "The values leave out spin–orbit coupling.", "The remaining notes are on the crystal's structure and ground state.", "The gap of a halide in r²SCAN+rVV10 is typically 25 to 35% too narrow, by our tests.", "With spin–orbit coupling a gap in r²SCAN+rVV10 is usually too narrow, so it needn't be nearer the real one than the gap without."], "structure": {"cell": {"a": 10.074, "b": 13.812, "c": 4.685}, "sites": [["K", "4e", 0.25, 0.25, 0], ["Sn", "2c", 0.5, 0, 0.5], ["I", "4g", 0.2803, 0, 0], ["I", "4j", 0, 0.2684, 0.5]], "relaxed_in": "r²SCAN+rVV10", "starting_structure": "a calculated one from the Alexandria database"}, "values": {"mean_charges_e": {"K": 0.83, "Sn": 0.99, "I": -0.66}, "charges_of_unlike_sites_e": {"I1": -0.61, "I2": -0.71}, "mean_basin_volumes_Å3": {"K": 22.6, "Sn": 25.9, "I": 56.1}}, "ground_state": {"method": "r²SCAN+rVV10", "program": "our DFT code", "energy_above_hull_meV_per_atom": 23, "magnetic_order": "none"}, "notes_on_the_results": {"notes": ["The basins leave out 9% of the cell, where the density is under 0.001 electrons per bohr³."]}, "run_times": {"this_property": ["Our DFT code, r²SCAN+rVV10 single point with Bader charges (7 atoms, 120 k-points): 15 s on 4 vCPUs (AMD EPYC)."]}}